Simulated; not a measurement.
{"formula": "FePd2Pt5", "space_group": "I4/mmm", "property": "orbital make-up of the electronic states", "method": {"name": "r²SCAN, with Löwdin's projections of the states", "program": "our DFT code", "known_error": "In our tests on 61 crystals, our DFT code and VASP agreed within 0.05 eV on a centre and 1 point on a share nine times in ten, but another choice of orbitals often changes a share by 10 to 60% of itself, and typically moves a centre by 0.1 eV, or by 0.3 for an early metal's d and 0.7 for a metal's p."}, "notes": ["Our DFT code projects the states on free atoms' orbitals, made orthogonal by Löwdin's method, and our own script averages over energy, so counts and shares are approximate.", "A shell's centre is the mean energy of the middle 80% of its filled states, over all its element's atoms, and its marks are the means around their 10% and 90% points. Its count includes its share of the bonds, so a formally empty shell has one too.", "Energies are from the Fermi level, and states are counted down to −12 eV. A shell may have gaps between its marks, so its centre is a mean and needn't be a level. Weight in a distant band can pull a mark far out, and the centre too.", "Densities of states are of both spins, and are converged to about 5%, except beside narrow peaks and in dips. Those at the Fermi level are averaged over about 0.1 eV, so beside a steep edge they take in its tail.", "The rest of the states lies in shells that aren't named, such as most elements' outer s, or in no orbital, as between the atoms. Most metals' empty p shells aren't projected on, so their neighbours' counts and shares take in part of that weight.", "These states are calculated without spin–orbit coupling, which would split Pt 5d.", "The remaining notes are on the crystal's structure and ground state.", "r²SCAN can give a metal moments that are too large, or that the real one lacks, and can choose the wrong order."], "values": {"filled_shells": {"Fe 3d": {"electrons_per_atom": 6.3, "centre_eV": -4.16, "lower_mark_eV": -6.2, "upper_mark_eV": -1.4}, "Pd 4d": {"electrons_per_atom": 9.3, "centre_eV": -2.7, "lower_mark_eV": -5.1, "upper_mark_eV": -0.7}, "Pt 5d": {"electrons_per_atom": 9.0, "centre_eV": -3.5, "lower_mark_eV": -6.1, "upper_mark_eV": -0.9}}, "states_at_the_fermi_level_per_eV_per_atom": 0.79, "mean_states_per_eV_per_atom_in_ranges_from_the_fermi_level": {"−1.5 to 0 eV": 1.23, "−0.3 to 0 eV": 0.86, "0 to 0.3 eV": 0.73, "0 to 1.5 eV": 0.72}, "shares_at_the_fermi_level_percent": {"Pt 5d": 62, "Pd 4d": 25, "Fe 3d": 5, "the rest": 9}, "states_at_the_fermi_level_per_eV_per_atom_of_its_element": {"Fe 3d": 0.3, "Pd 4d": 0.78, "Pt 5d": 0.77}}, "structure": {"cell": {"a": 3.906, "c": 15.62}, "sites": [["Fe", "2a", 0, 0, 0], ["Pd", "4e", 0, 0, 0.2524], ["Pt", "2b", 0, 0, 0.5], ["Pt", "8g", 0, 0.5, 0.1207]], "relaxed_in": "r²SCAN", "starting_structure": "a calculated one from the Alexandria database"}, "ground_state": {"method": "r²SCAN", "program": "our DFT code", "energy_above_hull_meV_per_atom": 0, "magnetic_order": "ferromagnetic"}, "notes_on_the_results": {"notes": ["Within 1.5 eV of the Fermi level the density of states, per eV and atom and averaged over about 0.1 eV, is highest (1.53) at −1.30 eV. Within 1.5 eV of the Fermi level it is lowest (0.30) at the upper end of that range."]}, "run_times": {"this_property": ["Our DFT code, r²SCAN single point with density of states (8 atoms, 9×9×9 k-mesh, 17×17×17 k-mesh for the density of states, spin-polarised): 48 s on 16 vCPUs (AMD EPYC)."]}}